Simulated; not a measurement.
{"subject": "Diffusion of one Pd adatom at an A step (with a square microfacet) of Al(111)", "series": ["Adatoms at an A step (with a square microfacet) of Al(111), in which the adatom changes", "Pd adatoms at an A step (with a square microfacet) of metals' close-packed faces, in which the substrate's metal changes"], "substrate": "The cell has Al₈₀ and one adatom, in 11.28 × 11.63 Å at 90°, and is 24.7 Å high. It was cut from the fcc crystal (a = 3.990 Å in r²SCAN+rVV10), with close-packed rows along x, and its lowest 40 atoms are held. The slab is the vicinal (3 2 2) face, whose straight steps have no kinks and lie only four or five rows apart. The clean slab was relaxed in each semilocal method, also from one random shake, which found nothing lower by over 0.02 eV. No other reconstruction was tried, whatever the real face does.", "method": {"r²SCAN+rVV10": "Plane-wave PAW in the DFT code, with a cutoff of 450 eV (the middle of a smooth one), 3 × 3 k-points centred on Γ, Gaussian smearing of 0.15 eV extrapolated to zero, and a dipole correction. Sites and saddles were run without spin, unless a test of each found a lower magnetic state. Each site and saddle is converged to 0.03 eV/Å on DFT's own forces, and each saddle's DFT curvature along its path is negative or nearly zero, unless a doubt says otherwise. Forces had an SCF tolerance of 1e-6 eV an atom, which is looser than the default. Each energy had the default, and the program's search for lower electronic states.", "PBEsol": "Converged in the same way at its own lattice constant (+0.6%), with a cutoff of 420 eV. r²SCAN+rVV10's points didn't give its barriers, so it had a search of its own, from those paths.", "RPBE": "Converged in the same way at its own lattice constant (+1.9%), with a cutoff of 420 eV. r²SCAN+rVV10's points didn't give its barriers, so it had a search of its own, from those paths.", "search": "The learned potential PET-MAD-S v1.6.0, corrected to this case's 37 r²SCAN+rVV10 points, proposed the structures. From 19 unlike places it found 8 sites and traced 4 paths between sites, and 2 exchanges with one surface atom, of which DFT followed the lowest if it came within about 0.6 eV of the hops. Every energy here is DFT's, but which sites a saddle joins, and the stability of each point in other directions, rest on that corrected potential.", "left_out": "The energies have no zero-point or thermal part, and no spin–orbit coupling. The cell is neutral, and the surface has no defects but those named."}, "known_errors": ["Against 5 measured barriers along steps, r²SCAN+rVV10's median error is 35% (0.27 eV), and against 10 measured Ehrlich–Schwoebel barriers it is 0.15 eV (120% of their mean size), with 0.68 eV the worst. PBEsol's are 39% and 136%, and RPBE's 30% and 98%. Always guessing the median measured value would err by 18% and 0.05 eV (44%), so both miss our marks. It was noticed afterwards that one measured descent probably counts from a trap at the step's brink. Counted so, r²SCAN+rVV10's median error falls to 0.10 eV (85%), which still misses. Real steps have kinks, at which descent can be easier. On flat faces, mostly of metals, r²SCAN+rVV10's barriers have a median error of 26% against 87 measurements, which misses our mark of 20%.", "Against 26 measured adsorption energies of metal atoms, nearly all on metals, r²SCAN+rVV10's median error is 26% (0.53 eV; always guessing the measured median gives 15%), and it binds too strongly in 21. That misses our mark of 10%.", "A harder search from other starts, begun on another potential, was made for 7 random cases of this sort (1 slower one had not ended, and may do worse). It changed none of 27 barriers by over 0.03 eV, and 1 more had a value in only one of the searches. Rearranged structures are only met by chance, and it met one over 0.1 eV below the usual search's lowest in none of those cases.", "In 4 random cases at steps, one more layer with a finer k-mesh and more vacuum changed barriers by a mean of 0.02 eV (4% of their mean size) and at most 0.05 eV, and adsorption energies by a mean of 0.01 eV (1% or less of their mean size) and at most 0.01 eV. It changed one case's Ehrlich–Schwoebel barriers by more, from +0.09 to -0.06 eV by a hop, and from -0.07 to -0.16 by exchange. Wider terraces weren't tried. "], "meanings": "An adsorption energy is from the clean slab and the free atom, and is negative where the atom binds. The terrace's hop runs along the step, between the first and second rows behind the edge's own. A barrier for descending counts from the lowest site at the brink, or from the terrace's if the brink has none. An Ehrlich–Schwoebel barrier is the descent's saddle less that of the terrace's hop. In an exchange the adatom takes the place of an atom of the edge, and pushes it out to the step's foot. Exchange on the terrace and along the foot isn't covered, though on some (100) faces it is the terrace's easier move.", "doubts": ["Some of these results are doubtful; see the notes after them."], "energies_eV": {"barrier for hopping on the terrace": {"r²SCAN+rVV10": 0.071, "PBEsol": 0.065, "RPBE": 0.08}, "barrier for hopping along the step's foot": {"r²SCAN+rVV10": 0.654, "PBEsol": 0.62, "RPBE": 0.549}, "barrier for descending by a hop": {"r²SCAN+rVV10": 0.693, "PBEsol": 0.868, "RPBE": 0.576}, "Ehrlich–Schwoebel barrier, by a hop": {"r²SCAN+rVV10": 0.567, "PBEsol": 0.637, "RPBE": 0.43}, "barrier for descending by exchange": {"r²SCAN+rVV10": 0.008, "PBEsol": 0.022, "RPBE": 0.03}, "Ehrlich–Schwoebel barrier, by exchange": {"r²SCAN+rVV10": -0.118, "PBEsol": -0.209, "RPBE": -0.116}, "energy at the step's foot, from the terrace": {"r²SCAN+rVV10": -1.026, "PBEsol": -1.005, "RPBE": -0.772}, "adsorption energy at the step's foot": {"r²SCAN+rVV10": -5.6, "PBEsol": -5.668, "RPBE": -4.457}, "adsorption energy in the rearranged structure": {"r²SCAN+rVV10": -5.725}}, "agreement_between_methods": ["The barrier for hopping along the step's foot spans 0.105 eV among these 3 methods, or 17% of their mean size.", "The adsorption energy at the step's foot spans 1.211 eV among these 3 methods, or 23% of their mean size.", "Of descent by a hop and descent by exchange, descent by exchange is lower in r²SCAN+rVV10, PBEsol and RPBE.", "They agree on the sign of each energy that more than one of them gives."], "rates_per_second": {"about": "At 25, 100, 250 and 400 °C, for crossing one copy of that saddle from the site that its barrier counts from, by transition-state theory with no tunnelling or recrossing. Every method takes r²SCAN+rVV10's prefactors, which treat the adatom alone, on a held slab, as a quantum harmonic oscillator. The prefactors haven't been checked against measurements, and an error of 0.1 eV in a barrier changes a rate 49-fold at 25 °C and 5.6-fold at 400 °C.", "hopping on the terrace": {"prefactor": "2.5e12, 2.5e12, 2.5e12, 2.5e12 (from vibrations of 3.0, 3.1 and 4.9 THz at the site, and 3.8 and 4.7 THz across the saddle)", "note": "The barrier is under 3 kT from 25 °C in r²SCAN+rVV10 and PBEsol, and from 100 °C in RPBE. The motion is then no longer by separate hops, and the rate is only a scale.", "r²SCAN+rVV10": "1.6e11, 2.8e11, 5.3e11, 7.5e11", "PBEsol": "2.0e11, 3.4e11, 6.0e11, 8.3e11", "RPBE": "1.1e11, 2.1e11, 4.3e11, 6.4e11", "fastest_over_slowest": "1.8, 1.6, 1.4, 1.3"}, "hopping along the step's foot": {"prefactor": "3.6e12, 3.5e12, 3.5e12, 3.5e12 (from vibrations of 3.4, 3.8 and 4.1 THz at the site, and 3.2 and 4.8 THz across the saddle)", "r²SCAN+rVV10": "3.1e1, 5.2e3, 1.8e6, 4.5e7", "PBEsol": "1.2e2, 1.5e4, 3.8e6, 8.1e7", "RPBE": "1.9e3, 1.4e5, 1.8e7, 2.7e8", "fastest_over_slowest": "60, 26, 10, 6.1"}, "descending by a hop": {"prefactor": "2.8e12, 2.8e12, 2.8e12, 2.8e12 (from vibrations of 3.2, 3.2 and 4.8 THz at the site, and 3.6 and 4.9 THz across the saddle)", "r²SCAN+rVV10": "5.4e0, 1.2e3, 5.9e5, 1.8e7", "PBEsol": "6.0e-3, 5.3e0, 1.2e4, 8.9e5", "RPBE": "5.2e2, 4.7e4, 7.9e6, 1.4e8", "fastest_over_slowest": "8.6e4, 8.8e3, 6.5e2, 1.5e2"}, "descending by exchange": {"prefactor": "2.5e12, 2.5e12, 2.5e12, 2.5e12 (assumed to be that for hopping on the terrace, so these rates may be tenfold off or more)", "note": "The barrier is under 3 kT from 25 °C in r²SCAN+rVV10, PBEsol and RPBE. The motion is then no longer by separate hops, and the rate is only a scale.", "r²SCAN+rVV10": "1.9e12, 2.0e12, 2.1e12, 2.2e12", "PBEsol": "1.1e12, 1.3e12, 1.6e12, 1.7e12", "RPBE": "7.9e11, 1.0e12, 1.3e12, 1.5e12", "fastest_over_slowest": "2.4, 2, 1.6, 1.5"}}, "sites_and_saddles_in_r²SCAN+rVV10": {"terrace site": {"nearest_neighbours_A": "2 Al at 2.38, 1 Al at 2.39", "distance_beyond_the_edge's_row_A": -4.0, "height_over_the_edge's_row_A": 1.68, "most_displaced_atom_of_the_slab": "Al, by 0.12 Å", "adatom's_Hirshfeld_moment_muB": 0.0, "change_in_the_work_function_eV": -0.1, "atoms_around_the_adatom_A": "Pd 0.00 0.00 0.00; Al 1.50 0.52 -1.77; Al -1.51 0.52 -1.77; Al 0.00 -2.01 -1.29; Al 0.00 2.84 -2.27; Al 2.83 -1.94 -1.34; Al -2.84 -1.94 -1.34"}, "saddle on the terrace": {"energy_over_the_terrace_site_eV": 0.071, "nearest_neighbours_A": "2 Al at 2.34, 1 Al at 2.45", "distance_beyond_the_edge's_row_A": -3.33, "height_over_the_edge's_row_A": 1.55, "most_displaced_atom_of_the_slab": "Al, by 0.25 Å", "adatom's_Hirshfeld_moment_muB": 0.0, "change_in_the_work_function_eV": -0.06, "adatom's_rough_share_of_the_motion_along_the_path": 0.54, "atoms_around_the_adatom_A": "Pd 0.00 0.00 0.00; Al 0.38 1.32 -1.90; Al -1.26 -1.42 -1.38; Al 1.71 -1.23 -1.26; Al -2.45 1.13 -1.69; Al 0.28 -3.66 -0.86; Al 3.18 1.18 -1.82; Al 0.30 -0.91 -3.77"}, "site at the brink": {"energy_over_the_terrace_site_eV": -0.054, "nearest_neighbours_A": "2 Al at 2.37, 1 Al at 2.38", "distance_beyond_the_edge's_row_A": -0.71, "height_over_the_edge's_row_A": 1.6, "most_displaced_atom_of_the_slab": "Al, by 0.18 Å", "adatom's_Hirshfeld_moment_muB": 0.0, "change_in_the_work_function_eV": -0.1, "atoms_around_the_adatom_A": "Pd 0.00 0.00 0.00; Al -1.55 -1.13 -1.40; Al 1.55 -1.13 -1.40; Al 0.00 1.38 -1.94; Al -2.85 1.34 -1.92; Al 2.85 1.34 -1.92; Al 0.00 -0.75 -3.82"}, "saddle of the descent by a hop": {"energy_over_the_terrace_site_eV": 0.639, "nearest_neighbours_A": "2 Al at 2.32", "distance_beyond_the_edge's_row_A": 0.85, "height_over_the_edge's_row_A": 1.57, "most_displaced_atom_of_the_slab": "Al, by 0.10 Å", "adatom's_Hirshfeld_moment_muB": 0.0, "change_in_the_work_function_eV": -0.14, "adatom's_rough_share_of_the_motion_along_the_path": 0.91, "atoms_around_the_adatom_A": "Pd 0.00 0.00 0.00; Al 1.51 0.53 -1.68; Al -1.51 0.53 -1.68; Al 0.00 2.85 -2.18; Al 1.41 -1.63 -3.51; Al -1.41 -1.63 -3.51; Al 0.00 0.80 -4.09"}, "saddle of the descent by exchange": {"energy_over_the_terrace_site_eV": -0.047, "nearest_neighbours_A": "1 Al at 2.35, 1 Al at 2.36, 1 Al at 2.41", "distance_beyond_the_edge's_row_A": -0.77, "height_over_the_edge's_row_A": 1.54, "most_displaced_atom_of_the_slab": "Al, by 0.36 Å", "adatom's_Hirshfeld_moment_muB": 0.0, "change_in_the_work_function_eV": -0.08, "adatom's_rough_share_of_the_motion_along_the_path": 0.46, "atoms_around_the_adatom_A": "Pd 0.00 0.00 0.00; Al -1.38 -1.33 -1.37; Al 0.32 1.37 -1.90; Al 1.73 -1.08 -1.28; Al -2.53 1.24 -1.78; Al 0.27 -0.80 -3.75; Al 3.14 1.31 -1.87"}, "site at the step's foot": {"energy_over_the_terrace_site_eV": -1.026, "nearest_neighbours_A": "2 Al at 2.43, 2 Al at 2.53, 1 Al at 2.64", "distance_beyond_the_edge's_row_A": 2.07, "height_over_the_edge's_row_A": -0.42, "most_displaced_atom_of_the_slab": "Al, by 0.24 Å", "adatom's_Hirshfeld_moment_muB": 0.0, "change_in_the_work_function_eV": 0.02, "atoms_around_the_adatom_A": "Pd 0.00 0.00 0.00; Al 1.52 -0.05 -1.89; Al -1.52 -0.05 -1.89; Al 1.45 2.08 0.03; Al -1.45 2.08 0.03; Al 0.00 -2.36 -1.18; Al 0.00 2.38 -2.43; Al 2.84 -2.45 -1.40; Al -2.84 -2.45 -1.40"}, "saddle along the step's foot": {"energy_over_the_terrace_site_eV": -0.372, "nearest_neighbours_A": "1 Al at 2.32, 2 Al at 2.50, 1 Al at 2.66", "distance_beyond_the_edge's_row_A": 2.86, "height_over_the_edge's_row_A": -0.58, "most_displaced_atom_of_the_slab": "Al, by 0.39 Å", "adatom's_Hirshfeld_moment_muB": 0.0, "change_in_the_work_function_eV": 0.01, "adatom's_rough_share_of_the_motion_along_the_path": 0.62, "atoms_around_the_adatom_A": "Pd 0.00 0.00 0.00; Al 0.01 0.85 -2.16; Al -1.42 -1.63 -1.24; Al 1.43 -1.63 -1.24; Al 0.00 2.66 -0.04; Al -2.82 0.76 -1.77; Al 2.83 0.76 -1.77; Al -2.85 2.88 0.01; Al 2.86 2.88 0.01; Al 0.00 -1.30 -3.86; Al 0.00 -4.06 -0.90"}, "rearranged structure": {"energy_over_the_terrace_site_eV": -1.151, "nearest_neighbours_A": "1 Al at 2.54, 1 Al at 2.57, 2 Al at 2.63, 1 Al at 2.66, 1 Al at 2.69, 1 Al at 2.75, 1 Al at 2.85", "distance_beyond_the_edge's_row_A": -0.16, "height_over_the_edge's_row_A": -0.34, "most_displaced_atom_of_the_slab": "Al, by 2.52 Å, with its neighbours 1 Al at 2.63, 1 Al at 2.65, 1 Pd at 2.66, 1 Al at 2.73, 1 Al at 2.75 Å", "adatom's_Hirshfeld_moment_muB": 0.0, "change_in_the_work_function_eV": 0.0, "atoms_around_the_adatom_A": "Pd 0.00 0.00 0.00; Al -1.42 0.16 -2.09; Al 1.43 0.19 -2.12; Al -1.41 2.22 -0.14; Al 1.40 2.23 -0.14; Al -1.27 -2.23 0.68; Al 0.14 -2.20 -1.54; Al 2.72 -0.16 0.31; Al -2.83 -0.12 0.34; Al 0.00 2.58 -2.58; Al 2.89 -2.29 -1.46; Al -2.88 -2.26 -1.52"}}, "clean_surface": {"work_function_eV": {"r²SCAN+rVV10": 4.23, "PBEsol": 4.17, "RPBE": 4.04}}, "free_atom": {"moment_muB": {"r²SCAN+rVV10": 0.0, "PBEsol": 0.0, "RPBE": 0.0}}, "notes_on_the_results": {"doubts": ["The search met a structure in which the atom has gone beneath the surface, or displaced or reacted with its atoms, and which is 0.12 eV lower in r²SCAN+rVV10 and 0.10 eV lower in PBEsol. So any barriers are those of a metastable adatom. In r²SCAN+rVV10 that structure is the exchange's end."]}, "run_times": ["r²SCAN+rVV10 relaxation of a bulk metal in the DFT code (1 atoms): 7 s on 8 vCPUs (AMD EPYC).", "r²SCAN+rVV10 relaxation of a clean slab (80 atoms): 116 s on 16 vCPUs (AMD EPYC).", "search for sites and paths on the learned potential PET-MAD-S v1.6.0 (81 atoms): 595 s on 8 vCPUs (AMD EPYC).", "r²SCAN+rVV10 single points that steer the search in the DFT code, 8 runs (81 atoms): 12 to 19 s each on one H100.", "search for sites and paths on the learned potential PET-MAD-S v1.6.0, corrected to the DFT points so far, 12 runs (81 atoms): 169 to 558 s each on 8 vCPUs (AMD EPYC, Intel Xeon).", "r²SCAN+rVV10 points that settle a minimum, and its search for lower states, in the DFT code, 5 runs (81 atoms): 26 to 39 s each on one H100.", "r²SCAN+rVV10 points that settle a saddle, and its search for lower states, in the DFT code, 6 runs (81 atoms): 32 to 43 s each on one H100.", "r²SCAN+rVV10 single point of a clean slab, with the search for lower states, in the DFT code (80 atoms): 119 s on 16 vCPUs (AMD EPYC).", "r²SCAN+rVV10 states of a free atom in the DFT code (1 atoms): 108 s on 8 vCPUs (AMD EPYC).", "r²SCAN+rVV10 single points for the adatom's vibrations in the DFT code, 6 runs (81 atoms): 16 to 20 s each on one H100.", "PBEsol relaxation of a bulk metal in the DFT code (1 atoms): 5 s on 8 vCPUs (AMD EPYC).", "PBEsol relaxation of a clean slab, 2 runs (80 atoms): 12 to 68 s each on 16 vCPUs (AMD EPYC).", "PBEsol single point of a clean slab, with the search for lower states, in the DFT code (80 atoms): 74 s on 16 vCPUs (AMD EPYC).", "PBEsol states of a free atom in the DFT code (1 atoms): 14 s on 8 vCPUs (AMD EPYC).", "PBEsol points that settle a minimum, and its search for lower states, in the DFT code, 8 runs (81 atoms): 22 to 35 s each on one H100.", "PBEsol points that settle a saddle, and its search for lower states, in the DFT code, 6 runs (81 atoms): 24 to 31 s each on one H100.", "PBEsol single points that steer the search in the DFT code, 3 runs (81 atoms): 9 to 17 s each on one H100.", "RPBE relaxation of a bulk metal in the DFT code (1 atoms): 6 s on 8 vCPUs (AMD EPYC).", "RPBE relaxation of a clean slab, 2 runs (80 atoms): 13 to 66 s each on 16 vCPUs (AMD EPYC).", "RPBE single point of a clean slab, with the search for lower states, in the DFT code (80 atoms): 107 s on 16 vCPUs (AMD EPYC).", "RPBE states of a free atom in the DFT code (1 atoms): 18 s on 8 vCPUs (AMD EPYC).", "RPBE points that settle a minimum, and its search for lower states, in the DFT code, 5 runs (81 atoms): 21 to 29 s each on one H100.", "RPBE points that settle a saddle, and its search for lower states, in the DFT code, 6 runs (81 atoms): 23 to 37 s each on one H100.", "RPBE single points that steer the search in the DFT code, 2 runs (81 atoms): 12 s each on one H100."]}